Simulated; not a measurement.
{"formula": "MnMoF6", "space_group": "P-1", "property": "electric field gradients and quadrupole couplings", "method": {"name": "r²SCAN+U (U = 1.7 eV on Mn and 2.7 eV on Mo)", "program": "dft", "known_error": "In our tests on 74 crystals, none a known magnet or with a U, 83 quadrupole couplings lay typically 10% from the measured ones, but small ones can be far off, and in four salts with nearly degenerate d orbitals Fe's Mössbauer splittings were mostly 1.6 to 3 times too large."}, "notes": ["The gradients are for atoms at rest. Vzz is the tensor's principal value of largest size. A coupling is the size of eQVzz/h, for the isotope's tabulated quadrupole moment Q (Stone, IAEA, INDC(NDS)-0833, 2021). A site's number counts its element's sites in the structure's order.", "The gradients are those of the magnetic state, whose order, uneven filling of the orbitals or slight distortion can give a site a gradient or an asymmetry that the structure's symmetry forbids. Where it makes a site's atoms differ, the largest is given. An NQR line leaves out the hyperfine field of that order, which would split it.", "The remaining notes are on the crystal's structure and ground state.", "The gap in r²SCAN+U may be too narrow, but a U on Mo or W can also open a gap in a crystal that is really a metal.", "r²SCAN+U can choose the wrong magnetic order, or give one to a crystal that really has none.", "With a U, an order of the d orbitals can distort a crystal far more than it really does."], "caution": "The crystal's structure or ground state is in some doubt; see the notes after the results.", "values": {"sites": {"Mn": {"Vzz_1e21_V_per_m2": -3.19, "asymmetry": 0.24, "Vzz_axis": "towards a neighbouring F", "isotope": "55Mn", "quadrupole_coupling_size_MHz": 25.4, "highest_NQR_line_MHz": 7.54}, "Mo": {"Vzz_1e21_V_per_m2": -16.0, "asymmetry": 0.01, "isotope": "95Mo", "quadrupole_coupling_size_MHz": 8.52, "highest_NQR_line_MHz": 2.56}, "F1": {"Vzz_1e21_V_per_m2": 9.39, "asymmetry": 0.68}, "F2": {"Vzz_1e21_V_per_m2": 9.13, "asymmetry": 0.48}, "F3": {"Vzz_1e21_V_per_m2": 10.8, "asymmetry": 0.21}}}, "structure": {"cell": {"a": 5.189, "b": 5.231, "c": 5.658, "alpha": 62.96, "beta": 62.72, "gamma": 60.74}, "sites": [["Mn", "1a", 0, 0, 0], ["Mo", "1h", 0.5, 0.5, 0.5], ["F", "2i", 0.1377, 0.7321, 0.7412], ["F", "2i", 0.2565, 0.614, 0.2659], ["F", "2i", 0.3822, 0.1266, 0.7461]], "relaxed_in": "r²SCAN+U (U = 1.7 eV on Mn and 2.7 eV on Mo)", "starting_structure": "a calculated one from the Open Quantum Materials Database"}, "ground_state": {"method": "r²SCAN+U", "program": "dft", "energy_above_hull_meV_per_atom": 0, "magnetic_order": "antiferromagnetic", "kind_of_order_is_decided_in_this_method": false}, "notes_on_the_results": {"notes": ["By Löwdin's projections, Mn's d orbitals hold 5.16 electrons, and dxy + dx²−y² − (dxz + dyz)/2 − dz² is −0.02, with z along the axis of Vzz. These counts move charge from anions to cations, so they compare only between sites with like neighbours, and to about 0.03 electron. A positive imbalance makes Vzz more positive, but uneven p orbitals, which aren't counted, often outweigh it.", "The remaining notes are on the crystal's structure and ground state.", "The crystal's relaxation began in space group Fm-3m with 8 atoms in the primitive cell, and didn't keep that symmetry.", "The magnetic order is undecided, since the order that was lowest in rougher runs has no final run on this structure.", "The pattern of the opposed spins is in doubt, since the order that was lowest in rougher runs seems to lack a change of structure by which the ground state gained.", "The electrons with a U may settle in several states, and this is the lowest that a search found in this cell."]}, "run_times": {"this_property": ["r²SCAN+U single point with electric field gradients (16 atoms, 192 k-points, spin-polarised): 49 s on 16 vCPUs (AMD EPYC).", "r²SCAN+U single point (16 atoms, 192 k-points, spin-polarised): 62 s on 16 vCPUs (AMD EPYC).", "Together these used 30 vCPU-minutes."]}}